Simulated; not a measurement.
{"reaction": "SnCl3(OiPr) → SnCl3 + OiPr", "what": "Loss of OiPr from trichloro(isopropoxo)tin as a radical, in the gas", "ligands": {"OiPr": "isopropoxo"}, "about": "Each species is calculated as one uncharged molecule in vacuum, in its lowest form found, whatever its form in a real solid, liquid or vapour. Molecules are chosen to fill series, and some have never been made.", "series": ["Loss of OiPr from MCl3(OiPr) as a radical, in the gas", "Loss of X from SnCl3X as a radical, in the gas", "Loss of OiPr from Sn(OiPr)Z3 as a radical, in the gas", "Loss of OiPr from Sn(OiPr)ₙCl₄₋ₙ as a radical, in the gas"], "method": {"program": "The DFT code, in Gaussian basis sets, with all electrons and scalar relativity (X2C).", "structures": "Shapes, conformers and spins were searched with the learned potential OrbMol-v2. The lowest few of each spin were then relaxed in PBE0-D3(BJ), which also gave the harmonic vibrations. That used x2c-TZVPPall on C and H, and the energies' basis on other atoms.", "energies": "Single points on those structures, each with a search for lower electronic states, in x2c-TZVPPall (quadruple zeta from K on) with added diffuse functions, and with no counterpoise correction. Open shells are unrestricted, and so is a singlet where that lowers it. Each species has the spin that is lowest in ωB97M-V, which is the main method. ωB97M(2) is a double hybrid.", "CCSD(T)": "On restricted Hartree–Fock orbitals, in x2c-TZVPPall, plus MP2's change on going to x2c-QZVPPall with added diffuse functions. Hf to Hg instead have cc-pwCVTZ-PP and cc-pwCVQZ-PP, with core potentials. The valence is correlated, with any shells just under it, and the rest is frozen. It isn't extrapolated to a complete basis.", "thermal_terms": "An ideal gas at 1 bar, of rigid rotors with PBE0-D3(BJ)'s unscaled harmonic vibrations. The entropy of modes under about 100 cm⁻¹ is damped by Grimme's formula. Only one conformer counts, so entropies and free energies of floppy molecules are rough. All the methods share these terms, and the spin–orbit shift.", "charges_and_bond_orders": "Intrinsic charges and spin populations come from the DFT code's own form of intrinsic atomic orbitals, and bond orders are Wiberg–Mayer indices in similar orbitals.", "spin_orbit_coupling": "Its shift is that of self-consistent two-component PBE0, in a triple-zeta basis with spin–orbit core potentials on heavy atoms. A light degenerate radical has its first-order lowering instead, and a free F, Cl or Br atom has its hydride's shift plus that lowering (an atom's from the DFT code's built-in PBE atom)."}, "check_against_measurements": "This reaction counts as unchecked, as the check had too few cases like it. On 36 measured main-group bond enthalpies (nearly all to H, halogens or alkyls, and none of them to Ga or In), ωB97M-V is off by a mean of 10 kJ/mol (3.1%), and passes the marks that were set beforehand.", "check_of_the_search": "Of 139 random reactions that were searched again, with 2.5 times the effort and other random starts, 0 of 263 species and 2 of 32 saddles came out over 4 kJ/mol lower. The largest fall in a barrier was 41 kJ/mol (13%). The reaction enthalpies moved by a mean of 0.1 kJ/mol (0.04%). That leaves out 1 whose repeat hadn't ended.", "products_less_reactants": {"enthalpy_at_298_K_kJ_per_mol": {"ωB97M-V": 308.1, "PBE0-D3(BJ)": 289.5, "r²SCAN-D4": 285.2, "ωB97M(2)": 322.5, "CCSD(T)": 323.3}, "agreement": "The 5 values agree on its sign. They span 38 kJ/mol, or 12% of ωB97M-V's.", "its_parts_kJ_per_mol": {"ωB97M-V electronic energy": 318.6, "spin–orbit shift": -0.2, "PBE0-D3(BJ) zero-point energy": -10.6, "heating to 298 K": 0.4}, "PBE0-D3(BJ)_entropy_at_298_K_J_per_mol_K": 181, "ωB97M-V_Gibbs_energy_at_1_bar_kJ_per_mol": {"298 K": 254, "500 K": 215, "700 K": 176}, "D3(BJ)_dispersion's_part_of_PBE0's_value_kJ_per_mol": 14.3}, "the_broken_bond_in_PBE0-D3(BJ)": {"ligand": "OiPr", "distances_Å": {"Sn–O": 1.93}, "bond_order": 0.76, "relaxed_force_constant_N_per_m": 352, "ligand's_intrinsic_charge_e": -0.4, "ligand's_Bader_charge_e": -0.56, "electronic_energy_to_part_the_unrelaxed_fragments_kJ_per_mol": 309, "their_relaxation_afterwards_kJ_per_mol": {"the rest": -3, "the ligand": -7}}, "ceilings_on_the_rate": {"method": "A rough ceiling, as no path was searched: the equilibrium constant, times the rate at which the two products would rejoin if every collision of hard spheres 5 Å across did so, and at most kT/h. A barrier to rejoining, a change of spin or the need to line up makes the real rate lower, perhaps by powers of ten. It's the forward rate alone, in the high-pressure limit, so a small molecule at a reactor's pressure can be far slower, and a surface far faster. The rates aren't checked against measurements, and an error of 10 kJ/mol changes one 8-fold at 300 °C. The methods share their entropies, whose error can be tenfold too, and isn't in the spread.", "200 °C": {"log10_of_the_rate_per_s": {"ωB97M-V": -14.6, "PBE0-D3(BJ)": -12.5, "r²SCAN-D4": -12.0, "ωB97M(2)": -16.2, "CCSD(T)": -16.3}, "spread_across_methods_in_powers_of_ten": 4.2, "in_ωB97M-V": {"set_by": "the products' parting", "ΔH_kJ_per_mol": 306, "log10_of_the_prefactor_of_exp(−ΔH/RT)_per_s": 19.3}}, "300 °C": {"log10_of_the_rate_per_s": {"ωB97M-V": -8.6, "PBE0-D3(BJ)": -6.9, "r²SCAN-D4": -6.5, "ωB97M(2)": -9.9, "CCSD(T)": -10.0}, "spread_across_methods_in_powers_of_ten": 3.5, "in_ωB97M-V": {"set_by": "the products' parting", "ΔH_kJ_per_mol": 305, "log10_of_the_prefactor_of_exp(−ΔH/RT)_per_s": 19.2}}, "400 °C": {"log10_of_the_rate_per_s": {"ωB97M-V": -4.4, "PBE0-D3(BJ)": -3.0, "r²SCAN-D4": -2.6, "ωB97M(2)": -5.5, "CCSD(T)": -5.6}, "spread_across_methods_in_powers_of_ten": 3.0, "in_ωB97M-V": {"set_by": "the products' parting", "ΔH_kJ_per_mol": 304, "log10_of_the_prefactor_of_exp(−ΔH/RT)_per_s": 19.2}}}, "species": [{"species": "SnCl3(OiPr)", "name": "trichloro(isopropoxo)tin", "formula": "C3H7Cl3OSn", "spin": "singlet", "starts_relaxed": {"by the learned potential": 24, "by DFT, until clearly higher": 3}, "in_PBE0-D3(BJ)": {"bonds_to_the_centre": [{"ligand": "Cl", "count": 3, "distances_Å": {"Sn–Cl": 2.299}, "bond_order": 0.83, "relaxed_force_constant_N_per_m": 239, "ligand's_intrinsic_charge_e": -0.35}, {"ligand": "OiPr", "count": 1, "distances_Å": {"Sn–O": 1.93}, "bond_order": 0.76, "relaxed_force_constant_N_per_m": 352, "ligand's_intrinsic_charge_e": -0.4}], "angles_degrees": {"Cl–Sn–Cl": [109, 110], "Cl–Sn–O": [107, 110, 112]}, "centre's_charge_e": {"intrinsic": 1.44, "Bader": 2.17}, "dipole_moment_D": 2.24, "highest_filled_level_eV": -8.56, "orbital_gap_eV": 5.91, "zero_point_energy_kJ_per_mol": 266.9, "entropy_at_298_K_J_per_mol_K": 467, "strongest_harmonic_infrared_bands_[cm⁻¹,km/mol]": [[392, 66], [402, 75], [988, 105], [1142, 123], [3111, 31]], "atoms_Å": "Sn 0.000 0.000 0.000; Cl 0.032 2.257 0.437; Cl -0.540 -1.117 1.941; Cl -1.566 -0.410 -1.619; C 3.184 0.052 1.116; C 2.733 -1.067 0.201; C 3.849 -1.572 -0.685; O 1.692 -0.631 -0.681; H 3.521 0.909 0.531; H 2.377 0.382 1.778; H 4.005 -0.282 1.753; H 2.356 -1.898 0.810; H 3.486 -2.360 -1.345; H 4.663 -1.972 -0.078; H 4.239 -0.759 -1.300"}}, {"species": "SnCl3", "name": "tin trichloride", "formula": "Cl3Sn", "spin": "doublet", "⟨S²⟩_in_ωB97M-V": 0.755, "starts_relaxed": {"by the learned potential": 16, "by DFT, until clearly higher": 3}, "in_PBE0-D3(BJ)": {"bonds_to_the_centre": [{"ligand": "Cl", "count": 3, "distances_Å": {"Sn–Cl": 2.331}, "bond_order": 0.89, "relaxed_force_constant_N_per_m": 207, "ligand's_intrinsic_charge_e": -0.33}], "angles_degrees": {"Cl–Sn–Cl": [108]}, "centre's_charge_e": {"intrinsic": 1.0, "Bader": 1.58}, "centre's_intrinsic_spin_population": 0.59, "dipole_moment_D": 1.97, "highest_filled_level_eV": -7.72, "orbital_gap_eV": 2.65, "zero_point_energy_kJ_per_mol": 8.3, "entropy_at_298_K_J_per_mol_K": 348, "strongest_harmonic_infrared_bands_[cm⁻¹,km/mol]": [[118, 6], [345, 10], [366, 146]], "atoms_Å": "Sn 0.000 0.000 0.000; Cl -1.473 1.237 1.317; Cl 0.089 1.012 -2.099; Cl 2.119 0.175 0.958"}}, {"species": "OiPr", "name": "isopropoxyl radical", "formula": "C3H7O", "smiles": "CC(C)[O]", "spin": "doublet", "⟨S²⟩_in_ωB97M-V": 0.754}], "run_times": ["search over shapes, conformers and spins, with the learned potential OrbMol-v2, 3 runs (4 to 15 atoms): 14 to 117 s each on 4 vCPUs (AMD EPYC).", "PBE0-D3(BJ) relaxations and vibrations, in the DFT code (15 atoms): 335 s on 8 vCPUs (AMD EPYC).", "single points in four functionals, with PBE0's charges and bond orders, in the DFT code (15 atoms): 110 s on 8 vCPUs (AMD EPYC).", "PBE0-D3(BJ) relaxations and vibrations, in the DFT code, 2 runs (4 to 11 atoms): 35 to 277 s each on 4 vCPUs (AMD EPYC).", "single points in four functionals, with PBE0's charges and bond orders, in the DFT code, 2 runs (4 to 11 atoms): 46 to 49 s each on 4 vCPUs (AMD EPYC).", "PBE0 single points without and with spin–orbit coupling, in the DFT code (15 atoms): 16 s on 8 vCPUs (AMD EPYC).", "CCSD(T) in a triple-zeta basis, and MP2 in a quadruple-zeta one, in the DFT code (15 atoms): 320 s on 16 vCPUs (AMD EPYC).", "PBE0 single points without and with spin–orbit coupling, in the DFT code, 2 runs (4 to 11 atoms): 33 to 43 s each on 4 vCPUs (AMD EPYC).", "CCSD(T) in a triple-zeta basis, and MP2 in a quadruple-zeta one, in the DFT code, 2 runs (4 to 11 atoms): 57 to 95 s each on 8 vCPUs (AMD EPYC).", "PBE0-D3(BJ) single points of the two unrelaxed fragments, in the DFT code (11 atoms): 11 s on 4 vCPUs (AMD EPYC)."]}